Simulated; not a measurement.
{"formula": "LaNbO4", "space_group": "C2/c", "property": "point defect", "of": {"defect": "N on O's site", "site": ["O", "8f", 0.2386, 0.4665, 0.179]}, "method": {"name": "HSE06 supercell at one k-point, with the atoms held where r²SCAN left them after a search in PBEsol, and corrected for its size", "program": "VASP 6.6.1, with our DFT code for the band gap and the permittivities, and pydefect 0.10.1 for the correction", "known_error": "Only two deep acceptors' levels were checked, which were 0.06 and 0.13 eV deeper than measured."}, "notes": ["Only the nearest neighbours are listed, so longer bonds may be left out.", "In such a compound of Nb, HSE06's gap may be too wide as well as too narrow, and the levels' depths err with it.", "The remaining notes are on the crystal's structure and ground state.", "In a wide-gap oxide of Ti, V, Nb, Ta, Mo or W, the gap in r²SCAN is typically 0 to 15% below the measured edge of absorption, by our tests."], "caution": "Some of these results are doubtful; see the notes after them.", "structure": {"cell": {"a": 7.401, "b": 11.563, "c": 5.241, "beta": 131.53}, "sites": [["La", "4e", 0, 0.1287, 0.25], ["Nb", "4e", 0, 0.6069, 0.25], ["O", "8f", 0.1497, 0.2949, 0.6602], ["O", "8f", 0.2386, 0.4665, 0.179]], "relaxed_in": "r²SCAN", "starting_structure": "a measured one from the Crystallography Open Database"}, "values": {"host_band_gap_eV": 5.37, "stable_charges": null, "transition_levels": [{"charges": "+3/+2", "above_valence_band_eV": 1.12, "below_conduction_band_eV": 4.25}, {"charges": "+2/-1", "above_valence_band_eV": null, "below_conduction_band_eV": null}]}, "ground_state": {"method": "r²SCAN", "program": "our DFT code", "energy_above_hull_meV_per_atom": 0, "magnetic_order": "none"}, "notes_on_the_results": {"notes": ["Charges from +3 to −1 were calculated, in a supercell of 60 atoms whose images lie 10.3 Å apart. There, at one mean-value k-point, away from Γ, VASP relaxed 15 defect structures with PBEsol, and then, with r²SCAN, the best at each charge that the defect held. A relaxation stops, often at its first step in the second functional, once it is predicted to gain under 4 meV more in the first or 8 meV in the second, and that gain is counted. One that runs out of steps may have up to 50 meV left. The size correction (after Kumagai and Oba) uses a static permittivity of 14 to 41 by axis. Of two sites it is on the one that is lowest at a charge of −1, by 0.18 eV in PBEsol. Its other charges were started only there, and on another site its levels may differ.", "VASP then ran HSE06 on five of the defect's structures and on the perfect cell, with the atoms held. Those are the states that were stable in r²SCAN or might become so, and the hybrid hasn't tested any other charge. The valence-band top is the perfect cell's highest level, moved by r²SCAN's step from its k-point to the true top, and the gap of 5.4 eV is HSE06's by our DFT code.", "The study in r²SCAN has these doubts. The closed shell at a charge of +1 came out unstable beside a stable open one, from whose structure it wasn't started. So a lower form or spin of it may have been missed, and its energy and levels aren't settled. The hybrid ran only on its structures, so a level beside a charge of +1 isn't settled here either.", "As the Fermi level rises through the gap, the defect's charge seems to go from +3 to +2, then −1. (+3/+2) lies 1.12 eV above the valence-band top and 4.25 eV below the conduction-band bottom. (+2/−1) isn't settled, and came out 2.08 eV above the valence-band top and 3.29 eV below the conduction-band bottom. It takes more than one electron at once (negative U), and there the charge +1 lies 0.13 eV higher and 0 lies 0.16 eV higher.", "Counting from the valence-band top, the study from r²SCAN's energies, in the same gap, has (+3/+2) at 1.09 eV; (+2/−1) at 1.98 eV. Not all of that study's levels are settled.", "At a charge of −1, it has 2 Nb at 1.91 to 2.31 Å and 2 La at 2.49 to 2.52 Å, where O had 1 Nb at 1.91 Å and 2 La at 2.50 to 2.54 Å. At a charge of +2, with one unpaired electron and 64% of the atoms' spin on one N, it has 1 O at 1.37 Å and 1 La at 2.60 Å, where O had 1 Nb at 1.91 Å and 2 La at 2.50 to 2.54 Å (of which 1 La is now 3.51 Å away and 1 Nb is now 2.13 Å away), and lies 1.2 Å off the site, and one Nb atom has moved 0.7 Å away from the defect's site. At a charge of +3, it has 1 O at 1.26 Å and 1 La at 2.72 Å, where O had 1 Nb at 1.91 Å and 2 La at 2.50 to 2.54 Å (of which 1 La is now 3.62 Å away and 1 Nb is now 2.21 Å away), and lies 1.3 Å off the site, and one Nb atom has moved 0.8 Å away from the defect's site.", "At a charge of +3, HSE06 leaves a force of 1.8 eV/Å, net of any in the perfect cell, on an atom, so that state might gain up to some tenths of an eV by relaxing."]}, "run_times": {"this_property": ["Our DFT code, r²SCAN single point (12 atoms, 60 k-points): 9 s on 4 vCPUs (AMD EPYC).", "Our DFT code, HSE06 single point with band energies (12 atoms, 32 k-points, bands at 6 k-points): 83 s on 16 vCPUs (AMD EPYC).", "Our DFT code, r²SCAN single point with band energies (12 atoms, 128 k-points, bands at 4 k-points): 12 s on 4 vCPUs (AMD EPYC).", "Our DFT code, r²SCAN DFPT Γ-point phonons, permittivity and Born charges with their ground state (12 atoms, 60 k-points, further k-points of its own for the field's response): 13 s on 16 vCPUs (AMD EPYC).", "Our DFT code, r²SCAN DFPT Γ-point phonons with their ground state (12 atoms, 224 k-points): 48 s on 16 vCPUs (Intel Xeon).", "pydefect, finite-size charge corrections, 20 runs: 2 to 3 s each on 4 vCPUs, summing to 43 s.", "Its runs, timed or not, include those on the perfect crystal, and the semilocal search for the defect's structures."]}}